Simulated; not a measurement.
{"formula": "VSi2", "space_group": "Fddd", "property": "plasma frequency and Fermi velocity", "method": {"name": "r²SCAN", "program": "The DFT code and BoltzTraP2 26.3.1", "known_error": "In our tests on 28 metals, its plasma frequencies missed the measured ones by 13% in the median and were mostly too high, most of all in the magnets Fe and FeSn, at 1.7 and 2.6 times the measured."}, "notes": ["BoltzTraP2 interpolated the bands from 1166 irreducible k-points. The sums over the Fermi surface are at 300 K, without spin–orbit coupling. The plasma frequency is Drude's, unscreened. All electrons are taken to have one mean free path λ, which isn't calculated. Correlations that make electrons heavier are left out."], "caution": "The crystal's structure or ground state is in some doubt; see the notes after the results.", "values": {"plasma_frequency_eV": 3.18, "rms_fermi_velocity_1e5_m_per_s": 3.35, "resistivity_times_mean_free_path_1e-16_ohm_m2": 17.4, "lowest_plasma_frequency_eV": 2.99, "highest_plasma_frequency_eV": 3.31, "resistivity_times_mean_free_path_along_best_axis_1e-16_ohm_m2": 16.6, "resistivity_times_mean_free_path_along_worst_axis_1e-16_ohm_m2": 18.4}, "measured": ["Measured on VSi2 (P6422): plasma energy 2.75 eV (from optical constants).", "Measured on VSi2 (P6222): plasma energy 2.75 eV (optical).", "Measured on VSi2 (P6222): plasma energy 2.7 eV (optical)."], "structure": {"origin_choice": 2, "cell": {"a": 4.507, "b": 7.959, "c": 8.366}, "sites": [["V", "8a", 0.125, 0.125, 0.125], ["Si", "16f", 0.125, 0.4647, 0.125]], "relaxed_in": "r²SCAN", "starting_structure": "a calculated one from the Alexandria database"}, "ground_state": {"method": "r²SCAN", "program": "dft", "energy_above_hull_meV_per_atom": 25, "magnetic_order": "none"}, "notes_on_the_results": {"notes": ["The plasma frequency is 3.31 eV along c, 3.25 along b and 2.99 along a, with a root mean square of 3.18. On their own k-mesh, these sums have 0.43 states per eV and atom at the Fermi level.", "The resistivity times λ is 16.6 × 10⁻¹⁶ Ω m² along c, 17.3 along b and 18.4 along a, with a harmonic mean of 17.4.", "The remaining notes are on the crystal's structure and ground state.", "The crystal lies 25 meV per atom above another structure of this formula, a measured one (COD 1532198) in space group P6_222."]}, "run_times": {"this_property": ["r²SCAN single point with band energies, 3 runs (6 atoms, 9×9×9 k-mesh): from 9 s (bands at 171 k-points) to 10 s (bands at 320 k-points) on 4 vCPUs (AMD EPYC), summing to 29 s.", "r²SCAN single point with band energies, 2 runs (6 atoms, 9×9×9 k-mesh): 8 s (bands at 440 k-points) and 9 s (bands at 1,166 k-points) on 16 vCPUs (AMD EPYC).", "BoltzTraP2, band interpolation and Boltzmann transport, 3 runs (6 atoms, 3 bands): from 7 s (171 irreducible k-points) to 11 s (1,166 irreducible k-points) on 4 vCPUs (AMD EPYC), summing to 25 s.", "Together these used 8.1 vCPU-minutes."]}}